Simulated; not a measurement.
{"formula": "TiSnO3", "space_group": "P2_1/m", "property": "point defect", "of": {"defect": "Ti on Sn's site"}, "method": {"name": "r²SCAN+rVV10 supercell at one k-point, searched from several starting structures in PBEsol, corrected for its size, and set against HSE06's band edges", "program": "VASP 6.6.1, with our DFT code for the band edges and the permittivity, and pydefect 0.10.1 for the correction"}, "notes": ["Charges from +2 to −4 were calculated, in a supercell of 60 atoms whose images lie 9.6 Å apart. There, at one mean-value k-point, away from Γ, VASP relaxed 28 defect structures with PBEsol, and then, with r²SCAN+rVV10, the best at each charge that the defect held. A relaxation stops, often at its first step in the second functional, once it is predicted to gain under 4 meV more in the first or 8 meV in the second, and that gain is counted. One that runs out of steps may have up to 50 meV left. The size correction (after Kumagai and Oba) uses a static permittivity of 11 to 38 by axis.", "The remaining notes are on the crystal's structure and ground state.", "The gap in r²SCAN+rVV10 is typically 20 to 30% too narrow, by our tests."], "caution": "Some of these results are doubtful; see the notes after them.", "values": {"host_band_gap_eV": 3.09, "stable_charges": null, "transition_levels": [{"charges": "+2/+1", "above_valence_band_eV": null, "below_conduction_band_eV": null}, {"charges": "+1/0", "above_valence_band_eV": null, "below_conduction_band_eV": null}, {"charges": "0/-2", "above_valence_band_eV": 2.5, "below_conduction_band_eV": 0.58}, {"charges": "-2/-3", "above_valence_band_eV": 2.58, "below_conduction_band_eV": 0.5}], "formation_energy_with_fermi_level_at_valence_band_top_eV": {"+2": null, "+1": null, "0": 3.02, "-1": 5.79, "-2": 8.03, "-3": 10.61}, "formation_energy_with_fermi_level_in_mid_gap_eV": null, "growth_for_these_energies": {"favours_the_defect": "most", "chemical_potentials_from_elements_at_0_K_eV": {"Ti": -4.28, "Sn": 0.0}, "in_equilibrium_with": ["the phases into which the crystal would decompose, in its place", "solid SnO₂ from the Materials Project", "solid TiO₂ from the Materials Project"]}, "unpaired_electrons": {"+2": 0, "+1": 1, "0": null, "-2": 2, "-3": 3}}, "structure": {"cell": {"a": 6.151, "b": 3.658, "c": 6.702, "beta": 111.4}, "sites": [["Ti", "2e", 0.0178, 0.25, 0.1936], ["Sn", "2e", 0.4196, 0.25, 0.7225], ["O", "2e", 0.0532, 0.25, 0.902], ["O", "2e", 0.3091, 0.25, 0.3865], ["O", "2e", 0.8059, 0.25, 0.3269]], "relaxed_in": "r²SCAN+rVV10", "starting_structure": "a calculated one from the Alexandria database"}, "ground_state": {"method": "r²SCAN+rVV10", "program": "our DFT code", "energy_above_hull_meV_per_atom": 68, "magnetic_order": "none"}, "notes_on_the_results": {"notes": ["Aligned by the mean electrostatic potential, HSE06's valence-band top lies 0.28 eV below r²SCAN+rVV10's, and its conduction-band bottom 0.60 eV above r²SCAN+rVV10's, whose gap is 2.20 eV with the supercell's settings. These values leave out spin–orbit coupling, which hardly changes the ground state's gap. Unless it is said below, a deep level stays put while those edges move, so its depth changes by that edge's shift.", "The level (0/−2) takes more than one electron at once (negative U), and there the charge −1 lies 0.26 eV higher.", "At a charge of +2, it has 4 O at 1.80 to 2.15 Å, where Sn had 3 O at 2.10 to 2.25 Å, and lies 0.5 Å off the site. At a charge of +1, with one unpaired electron and 88% of the atoms' spin on one Ti, it has 4 O at 1.91 to 2.28 Å, where Sn had 3 O at 2.10 to 2.25 Å, and lies 0.4 Å off the site. At a charge of 0, with two unpaired electrons and 63% of the atoms' spin on two Ti, it has 3 O at 1.89 to 1.93 Å, where Sn had 3 O at 2.10 to 2.25 Å, and lies 0.5 Å off the site. At a charge of −2, with two unpaired electrons and 67% of the atoms' spin on three Ti, it has 5 O at 1.95 to 2.23 Å, where Sn had 3 O at 2.10 to 2.25 Å, and lies 0.4 Å off the site. At a charge of −3, with three unpaired electrons and 70% of the atoms' spin on four Ti, it has 5 O at 1.94 to 2.24 Å, where Sn had 3 O at 2.10 to 2.25 Å, and lies 0.5 Å off the site.", "These energies put the crystal 68 meV per atom above its competing phases of other formulas, so it is taken as level with them, which narrows the chemical potentials' range or fixes them.", "The following capture's numbers are only for information, and aren't settled, since the energy of one of its two charges isn't. At a charge of +2 the defect can capture an electron from the conduction-band bottom, which frees 1.57 eV. The atoms then move, by 2.5 amu^½ Å in mass-weighted distance, and give 0.71 eV to phonons, so the emission peaks at 0.86 eV. Of that relaxation, 0.20 eV is the correction for the cell's size, mostly for the ions' polarisation beyond it. The motion and its forces are only those within the cell. By the forces that set off that motion, the phonons' mean energy is 50 meV, and so the Huang–Rhys factor is 14. That makes the band 0.44 eV wide at half its height in the cold, and 0.51 eV at 300 K. The two states' parabolas cross 0.26 eV up, which is the classical barrier to capture without light. Any error in HSE06's gap passes into these energies.", "Where Ti has a partly filled d or f shell, its levels are less sure, since r²SCAN misplaces such a shell. The spin isn't settled, since with no unpaired electrons the charge of 0 lies only about 0.12 eV higher than with two.", "A separate search, for the crystal's doping limits, found this defect lower, with a formation energy at the valence-band top of −0.96 eV at a charge of +2 and 0.59 eV at +1. So which charges are stable isn't settled, nor is any level or energy that this undercuts.", "These numbers aren't settled, and are only for information. The charges that came out stable are +2, +1, 0, −2 and −3. With the Fermi level at the valence-band top, the formation energy came out at −0.74 eV at a charge of +2, 0.77 eV at +1 and 15.74 eV at −4. Counted from the valence-band top, the runs put the level (+2/+1) at 1.51 eV and the level (+1/0) at 2.25 eV. In mid-gap the formation energy came out at 2.31 eV.", "O₂ is taken as no richer than at 1000 K and 1 bar, and all else is at 0 K. No growth is in equilibrium with so unstable a crystal. Its own atoms' chemical potentials are on average 0.07 eV higher than those that are used, and one element's may be many times that, which would shift the formation energies, but not the levels.", "The level (0/−2) lies inside r²SCAN's own conduction band, and would leave the gap if it moved with that edge to HSE06's. The level (−2/−3) lies inside r²SCAN's own conduction band, and would leave the gap if it moved with that edge to HSE06's. By this method, the last electron at a charge of −2 and −3 is bound hardly more deeply, if at all, than one that traps itself in the perfect crystal, which gains 0.47 eV with its self-interaction avoided. So it may belong or pass to the host, and those charges may not be stable. Each charge's spin was chosen at a k-point that splits degenerate levels, and in PBEsol unless another came close there, so a higher one may be the true one. Only the nearest neighbours are listed, so longer bonds may be left out. In such a compound of Ti, HSE06's gap may be too wide as well as too narrow, and the levels' depths err with it. The edges' error also passes into the formation energies of charged states, and of those with a shallow or localised carrier.", "The remaining notes are on the crystal's structure and ground state.", "Another structure of this formula, one from the Materials Project in space group R-3, lies 41 meV per atom below the crystal."], "on_the_method": {"known_error": "This sort of defect wasn't checked systematically, but donors' levels deeper than 0.1 eV were 0.4 eV from measured ones on average, and anion vacancies' 0.6 eV; formation energies were 0.5 eV off for Schottky and Frenkel pairs, nearly all in halides, and a like calculation of neutral oxygen vacancies was 0.8 eV off."}}, "run_times": {"this_property": ["Our DFT code, r²SCAN single point, 2 runs (10 atoms): 5 s (80 k-points) and 7 s (270 k-points) on 4 vCPUs (AMD EPYC).", "Our DFT code, r²SCAN single point with band energies, 2 runs (10 atoms, 80 k-points): 5 s (bands at 19 k-points) and 9 s (bands at 138 k-points) on 4 vCPUs (AMD EPYC).", "Our DFT code, HSE06 single point with band energies (10 atoms, 80 k-points, bands at 5 k-points): 61 s on 16 vCPUs (AMD EPYC).", "Our DFT code, r²SCAN single point with band energies (10 atoms, 128 k-points, bands at 4 k-points): 8 s on 4 vCPUs (AMD EPYC).", "Our DFT code, r²SCAN DFPT Γ-point phonons, permittivity and Born charges with their ground state (10 atoms, 96 k-points, further k-points of its own for the field's response): 33 s on 16 vCPUs (Intel Xeon).", "pydefect, finite-size charge corrections, 31 runs: 2 to 4 s each on 4 vCPUs (AMD EPYC), summing to 74 s.", "Its runs, timed or not, include those on the perfect crystal, and any on an element, but not those behind its hull of competing phases."]}}